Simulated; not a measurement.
{"property": "how strain changes a hop's barrier", "host": "polar Hf0.5Zr0.5O2 with its cations ordered", "formula": "HfZrO4", "defect": "an interstitial Si", "symbol": "Si_i", "method": "Plane-wave PAW DFT, in a supercell of 144 sites with one k-point away from Γ, Gaussian smearing of 0.01 eV and no symmetry, at 0 K and without vibrations, dispersion or spin–orbit coupling. The starts are the lowest form and the highest saddle of the lowest path for long-range travel that a search with elastic bands had found in r²SCAN, without strain and with an older build. r²SCAN relaxed the atoms to 0.005 eV/Å without strain, and to 0.01 at each strain of the series. The saddle, to twice those forces, came from a minimum-mode search that tested its curvature and order once but not its ends, and was mostly followed by relaxations across that mode and our own Newton steps along it. HSE06 and PBEsol each moved the atoms again, without strain. Each method has its own lattice and elastic constants, and its cutoff's middle is 570 eV in r²SCAN, 510 eV in HSE06 and 510 eV in PBEsol. Each relaxed cell was searched for lower electronic states. A strained one starts from the unstrained structure and magnetic order, so another form may come lower under strain. Dipoles come from the stress less the perfect supercell's, averaged over the defect's own symmetry. Charged formation energies have Kumagai and Oba's correction, with r²SCAN's static permittivity and its slope in the strain. Their dipoles take the band edge's own slope, in place of the program's estimated offset. A barrier is a plain difference of energies.", "known_error": "This kind missed its check against measurements. The main methods missed five measured migration volumes, all small, by 93% of their mean size on average. Only one was in a host with a gap, germanium, where r²SCAN has the right sign but over twice the size. No saddle's anisotropy was checked. A migration volume can depend on the supercell's size, mostly in oxides and Ge. In r²SCAN a larger supercell changed 13 of 77 migration volumes by over 10% and 0.5 Å³, with a median of 19% among those. Ten of them were among the 32 in oxides, and two among the five in Ge.", "definitions": "Strain and stress are positive in tension. The conventional cell's a lies along x and its b in the plane of x and y, and tensors are listed as xx, yy, zz, yz, xz and xy. The elastic dipole is minus the formation energy's slope in the strain, with the atoms' chemical potentials fixed. The relaxation volume is that energy's slope in the pressure, where 1 Å³ is 6.24 meV/GPa. It's the crystal's change of volume at a fixed number of sites. An atom's listed neighbours are only its nearest, and may leave out bonds that are over about a tenth longer. A charged defect's values depend on where its electrons go, and have the Fermi level tied to the valence band's top unless they name the conduction band. Where a strain splits either edge, dipoles and slopes take its mean. The barrier is the saddle's energy over the lowest form's, which needn't lie beside it, and leaves out the defect's formation. The migration dipole is the saddle's less the mean over the lowest form's orientations, and a positive migration volume means that pressure raises the barrier. Under biaxial strain the crystal is a film on the named plane with a free face, and under uniaxial stress a bar along the named direction with free sides, both by linear elasticity.", "notes": ["The search for this path had a lower r²SCAN barrier in a larger supercell, so the barrier here, and any rate from it, probably depends on the cell's size.", "Another saddle on the path lay within 0.15 eV of this one, and could become the highest under strain.", "This charge needn't be the stable one at a given Fermi level.", "The series changes the barrier by more than the margin at which the search met another form. No such rival was strained, so at the larger strains this needn't be the barrier to travel.", "Without strain, one such path runs only along one line, or any equivalent one, and the search found none as low that spreads further."], "host_crystal": {"space_group": "Pc", "a_b_c_Å": {"r²SCAN": [5.265, 5.051, 5.078], "HSE06": [5.256, 5.046, 5.072], "PBEsol": [5.242, 5.034, 5.056]}, "β_in_r²SCAN_degrees": 90.2, "volume_per_atom_Å3": {"r²SCAN": 11.25, "HSE06": 11.21, "PBEsol": 11.12}, "bulk_modulus_GPa": {"r²SCAN": 214, "HSE06": 215, "PBEsol": 215}, "elastic_constants_in_r²SCAN_GPa": {"C11": 374, "C12": 143, "C13": 108, "C15": -1, "C22": 404, "C23": 130, "C25": 3, "C33": 395, "C35": 2, "C44": 92, "C46": -2, "C55": 89, "C66": 130}, "band_gap_eV": {"r²SCAN": 4.47, "HSE06": 5.63, "PBEsol": 3.93}, "gap_under_pressure_meV_per_GPa": {"r²SCAN": 13.0, "HSE06": 10.9, "PBEsol": 14.0}}, "lowest_form": {"charge": 4, "net_spin_μB": 0, "structure_in_r²SCAN": {"point_group_within_0.1_Å": "1", "in_words": "One Si lies between the sites, with 6 O at 1.73 to 1.86 Å. The host's other largest moves are O by 0.86 Å, Zr by 0.46 Å, Hf by 0.46 Å and O by 0.43 Å.", "nearest_atoms_Å": ["Si 0.00 0.00 0.00", "O -1.23 -0.82 -0.90", "O 1.09 1.01 0.96", "O -1.24 1.01 0.77", "O 0.40 1.13 -1.32", "O 0.01 -1.26 1.27", "O 1.21 -1.17 -0.78", "Hf 2.65 0.21 -0.19", "Zr -0.73 0.02 2.72", "O 1.05 -1.26 3.84"]}, "Bader_charges_and_volumes_in_r²SCAN": "Si +3.31 e and 2.4 Å³; the perfect host's Hf +2.73 e and 9.8 Å³; the perfect host's O -1.36 e and 12.0 Å³; the perfect host's Zr +2.70 e and 9.9 Å³", "elastic_dipole_eV": {"r²SCAN": [42.2, 11.3, 18.4, -2.8, -5.1, -1.4], "HSE06": [43.4, 11.1, 19.4, -2.8, -5.2, -1.3], "PBEsol": [38.2, 10.5, 16.8, -2.6, -5.4, -1.3]}, "relaxation_volume_Å3": {"r²SCAN": 18.7, "HSE06": 19.5, "PBEsol": 16.4}, "relaxation_volume_with_the_Fermi_level_at_the_conduction_band_Å3": {"r²SCAN": 27.0, "HSE06": 26.5, "PBEsol": 25.4}}, "saddle": {"charge": 4, "net_spin_μB": 0, "structure_in_r²SCAN": {"point_group_within_0.1_Å": "1", "in_words": "One Si lies between the sites, with 3 O at 1.61 to 1.64 Å and 1 O at 1.80 Å. The host's other largest moves are O by 0.93 Å, O by 0.65 Å, Zr by 0.53 Å and Hf by 0.51 Å.", "nearest_atoms_Å": ["Si 0.00 0.00 0.00", "O 1.47 -0.44 0.50", "O -1.16 -1.09 0.39", "O -0.17 1.49 -0.66", "O 0.14 -0.83 -1.59", "O -0.39 1.07 1.63", "Hf 1.28 0.83 -2.12", "Zr -2.38 0.56 1.04"]}, "Bader_charges_and_volumes_in_r²SCAN": "Si +3.28 e and 2.6 Å³", "elastic_dipole_eV": {"r²SCAN": [33.6, 6.7, 19.1, -10.6, -7.8, -2.1], "HSE06": [34.5, 7.2, 21.5, -10.6, -8.2, -1.7], "PBEsol": [32.7, 6.1, 16.9, -10.0, -7.0, -1.8]}, "relaxation_volume_Å3": {"r²SCAN": 15.6, "HSE06": 16.8, "PBEsol": 14.1}, "relaxation_volume_with_the_Fermi_level_at_the_conduction_band_Å3": {"r²SCAN": 23.9, "HSE06": 23.8, "PBEsol": 23.1}}, "hop": {"largest_moves_between_its_ends": "Si by (-0.1, -0.4, -1.4) Å", "barrier_eV": {"r²SCAN": 2.11, "HSE06": 2.22, "PBEsol": 2.06}, "migration_dipole_eV": {"r²SCAN": [-8.6, -4.6, 0.8, -10.6, -2.6, -2.1], "HSE06": [-8.9, -3.9, 2.1, -10.6, -3.1, -1.7], "PBEsol": [-5.5, -4.4, 0.1, -10.0, -1.5, -1.8]}, "migration_volume_Å3": {"r²SCAN": -3.1, "HSE06": -2.7, "PBEsol": -2.3}, "slopes_of_the_barrier": {"meV_per_%_of_biaxial_strain": {"(0 0 1)": {"r²SCAN": 137, "HSE06": 140, "PBEsol": 100}}, "meV_per_%_of_strain_under_uniaxial_stress": {"[1 0 0]": {"r²SCAN": 74, "HSE06": 82, "PBEsol": 41}}}, "classical_rates_with_an_assumed_prefactor_of_1e13_per_s": {"at_400_°C": {"log10_of_hops_per_s": {"r²SCAN": -2.8, "HSE06": -3.6, "PBEsol": -2.4}, "factor_at_1_GPa_of_pressure": {"r²SCAN": 1.4, "HSE06": 1.3, "PBEsol": 1.3}, "range_of_the_methods_in_decades": 1.2}}}, "agreement_of_the_methods": "Each of the defect's volumes and slopes has 3 methods. Of the 7 that aren't close to zero, they agree on every sign, and their range is a median 16% of the largest size.", "series_in_r²SCAN": {"hydrostatic_pressure": {"volume_change_%": [-1.5, 0.0, 1.5], "pressure_GPa": [3.35, 0.0, -3.07], "lowest_form": {"mean_distance_from_Si_to_its_6_nearest_O_Å": [1.782, 1.785, 1.788]}, "saddle": {"mean_distance_from_Si_to_its_4_nearest_O_Å": [1.672, 1.671, 1.671]}, "barrier_eV": [2.05, 2.114, 2.177]}, "biaxial_strain_on_(0 0 1)": {"strain_%": [-2.0, -1.0, 0.0, 1.0, 2.0], "stress_GPa": [-10.07, -4.84, 0.0, 4.34, 8.03], "volume_change_per_unit_strain": 1.4, "lowest_form": {"mean_distance_from_Si_to_its_6_nearest_O_Å": [1.779, 1.782, 1.785, 1.787, 1.79]}, "saddle": {"mean_distance_from_Si_to_its_4_nearest_O_Å": [1.719, 1.67, 1.671, 1.672, 1.676]}, "barrier_eV": [1.901, 1.987, 2.114, 2.263, 2.436]}, "uniaxial_stress_along_[1 0 0]": {"strain_%": [-1.0, 0.0, 1.0], "stress_GPa": [-3.23, 0.0, 3.01], "volume_change_per_unit_strain": 0.53, "lowest_form": {"mean_distance_from_Si_to_its_6_nearest_O_Å": [1.785, 1.785, 1.785]}, "saddle": {"mean_distance_from_Si_to_its_4_nearest_O_Å": [1.669, 1.671, 1.672]}, "barrier_eV": [2.047, 2.114, 2.196]}}, "run_times": ["r²SCAN relaxation and search for lower states of the perfect supercell, in the DFT code (144 atoms): 185 s on 8 vCPUs (AMD EPYC).", "r²SCAN relaxation and search for lower states, in the DFT code (145 atoms): 237 s on 8 vCPUs (AMD EPYC).", "r²SCAN relaxations and searches for lower states under strain of the perfect supercell, in the DFT code, 3 runs (144 atoms): 378 to 863 s each on 8 vCPUs (AMD EPYC).", "r²SCAN relaxations and searches for lower states under strain, in the DFT code (145 atoms): 1,660 s on 8 vCPUs (AMD EPYC).", "r²SCAN saddle search and search for lower states, in the DFT code (145 atoms): 891 s on 8 vCPUs (AMD EPYC).", "r²SCAN saddle searches and searches for lower states under strain, in the DFT code (145 atoms): 2,548 s on 8 vCPUs (AMD EPYC).", "HSE06 relaxation and search for lower states of the perfect supercell, in the DFT code (144 atoms): 38 s on one H100.", "HSE06 relaxation and search for lower states, in the DFT code (145 atoms): 41 s on one H200.", "HSE06 saddle search and search for lower states, in the DFT code (145 atoms): 47 s on one H200.", "PBEsol relaxation and search for lower states of the perfect supercell, in the DFT code (144 atoms): 92 s on 8 vCPUs (AMD EPYC).", "PBEsol relaxation and search for lower states, in the DFT code (145 atoms): 97 s on 8 vCPUs (AMD EPYC).", "PBEsol saddle search and search for lower states, in the DFT code (145 atoms): 143 s on 8 vCPUs (AMD EPYC)."]}